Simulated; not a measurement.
{"material": "amorphous Ga₀.₆Al₀.₄O₁.₅ on GaN", "family": "amorphous insulators on GaN and silicon carbide", "design": {"channel": "GaN", "host": "Ga", "guest": "Al", "share": 0.4, "nitrogen": 0}, "what": "one periodic stack of amorphous Ga₀.₆Al₀.₄O₁.₅ and GaN(0001), with two interfaces", "formula": "Al21Ga151H18N120O87", "method": "Quenched from the melt with the learned potential PET-MAD, and partly relaxed in r²SCAN with the channel's inner planes held. The barriers use this stack's line-up, HSE06 edges for the channel, and dielectric-dependent PBE0 edges for the vibrating glass. The channel is two mirrored halves, whose backs are capped with hydrogen and face each other across a gap.", "check_against_measurements": {"summary": "Barriers for holes were compared with 18 photoemission values from three groups, mostly of simple oxides on GaN. A change of insulator within one group's values was 0.63 eV off, against 1.03 eV for predicting no change, but among the metal oxides alone it was hardly better than predicting no change. Barriers for electrons failed the same check (1.6 eV off, no better than no change), and oxynitrides, the interface's own dipole and the other properties are unchecked.", "properties": {"barrier for holes": {"bar": "missed, with an error in a change of 0.63 eV, where 0.5 was allowed and predicting no change gives 1.03", "least_change_taken_as_resolved": "0.65 eV"}}, "failed": {"barrier for electrons": "an error in a change of 1.63 eV, against a bar of 0.50 and 1.60 for predicting no change"}}, "known_limit": "Against 12 measured cases on GaN and SiC, ten of this method's conduction edges were within about 0.8 eV, as often high as low. MgO's was about 3 eV too low, and that of an oxide of Al and Ti 1.5 eV too high. So a change in the barrier for electrons between insulators was no better than predicting none.", "caveats": ["By our own rule, a cell is partly crystallised if its cations' strongest Bragg peak is over half a perfect crystal's. Glassy ones have 0.15 to 0.4 of it, and some lie between.", "The hybrid's gaps of these glasses can miss those of real films by about 2 eV either way. Silica's is 9.9 eV against a measured 8.9 (Afanas'ev and Stesmans, 2000), and MgO's barriers on GaN are 2.3 eV for holes and 0.1 for electrons, against a measured 1.2 and 2.8 (Supardan and colleagues, 2019)."], "against_photoemission": "This very pair wasn't compared. In the check's Ga₂O₃ on GaN, the insulator's conduction edge over the channel's valence edge is 0.38 eV below one group's measured value, and the barrier for holes is within 0.1 eV of one group's measured value. This design may miss by another amount.", "quench_ps": 13.8, "partly_crystallised": false, "strongest_bragg_peak_of_the_cations": 0.234, "barriers_ev": {"electrons": 1.272, "holes": 0.957}, "r2scan_gap_at_one_k_point_ev": 1.537, "largest_force_left_ev_angstrom": 0.047, "structure_from_learned_potential": {"lattice_angstrom": [[9.567, 5.524, 0.0], [-9.567, 5.524, 0.0], [0.0, 0.0, 48.131]], "sites_fractional": [["Ga", 0.0001, 0.4986, 0.582], ["Ga", 0.1616, 0.827, 0.5822], ["Ga", 0.9991, 0.0023, 0.5814], ["Ga", 0.167, 0.3354, 0.5817], ["Ga", 0.3346, 0.6673, 0.5818], ["Ga", 0.3308, 0.1556, 0.5856], ["Ga", 0.5033, 0.5042, 0.5832], ["Ga", 0.6679, 0.831, 0.5815], ["Ga", 0.5072, 0.9993, 0.5818], ["Ga", 0.6695, 0.3292, 0.583], ["Ga", 0.8309, 0.6627, 0.5825], ["Ga", 0.8342, 0.1654, 0.5809], ["N", 0.1663, 0.6646, 0.5691], ["N", 0.3334, 0.9939, 0.5701], ["N", 0.1719, 0.168, 0.5705], ["N", 0.3357, 0.5006, 0.569], ["N", 0.5015, 0.8313, 0.5691], ["N", 0.4978, 0.3289, 0.5728], ["N", 0.6682, 0.6652, 0.5685], ["N", 0.8336, 0.9989, 0.5681], ["N", 0.6682, 0.1657, 0.568], ["N", 0.8336, 0.4982, 0.5692], ["N", 0.9976, 0.8324, 0.5698], ["N", 1.0, 0.3333, 0.5687], ["Ga", 0.1666, 0.6664, 0.5286], ["Ga", 0.3335, 0.9994, 0.5293], ["Ga", 0.1681, 0.1671, 0.5293], ["Ga", 0.3341, 0.5004, 0.5288], ["Ga", 0.5004, 0.8331, 0.5287], ["Ga", 0.4994, 0.3325, 0.5302], ["Ga", 0.6669, 0.6664, 0.5286], ["Ga", 0.8333, 0.9998, 0.5282], ["Ga", 0.667, 0.1668, 0.5283], ["Ga", 0.8333, 0.4997, 0.5289], ["Ga", 0.9993, 0.8329, 0.5289], ["Ga", 0.9999, 0.3335, 0.5285], ["N", 0.0, 0.5, 0.5157], ["N", 0.1667, 0.8333, 0.5157], ["N", 0.0, 0.0, 0.5157], ["N", 0.1667, 0.3333, 0.5157], ["N", 0.3333, 0.6667, 0.5157], ["N", 0.3333, 0.1667, 0.5157], ["N", 0.5, 0.5, 0.5157], ["N", 0.6667, 0.8333, 0.5157], ["N", 0.5, 0.0, 0.5157], ["N", 0.6667, 0.3333, 0.5157], ["N", 0.8333, 0.6667, 0.5157], ["N", 0.8333, 0.1667, 0.5157], ["Ga", 0.0, 0.5, 0.475], ["Ga", 0.1667, 0.8333, 0.475], ["Ga", 0.0, 0.0, 0.475], ["Ga", 0.1667, 0.3333, 0.475], ["Ga", 0.3333, 0.6667, 0.475], ["Ga", 0.3333, 0.1667, 0.475], ["Ga", 0.5, 0.5, 0.475], ["Ga", 0.6667, 0.8333, 0.475], ["Ga", 0.5, 0.0, 0.475], ["Ga", 0.6667, 0.3333, 0.475], ["Ga", 0.8333, 0.6667, 0.475], ["Ga", 0.8333, 0.1667, 0.475], ["N", 0.1667, 0.6667, 0.4617], ["N", 0.3333, 1.0, 0.4617], ["N", 0.1667, 0.1667, 0.4617], ["N", 0.3333, 0.5, 0.4617], ["N", 0.5, 0.8333, 0.4617], ["N", 0.5, 0.3333, 0.4617], ["N", 0.6667, 0.6667, 0.4617], ["N", 0.8333, 1.0, 0.4617], ["N", 0.6667, 0.1667, 0.4617], ["N", 0.8333, 0.5, 0.4617], ["N", 0.0, 0.8333, 0.4617], ["N", 1.0, 0.3333, 0.4617], ["Ga", 0.1667, 0.6667, 0.4211], ["Ga", 0.3333, 1.0, 0.4211], ["Ga", 0.1667, 0.1667, 0.4211], ["Ga", 0.3333, 0.5, 0.4211], ["Ga", 0.5, 0.8333, 0.4211], ["Ga", 0.5, 0.3333, 0.4211], ["Ga", 0.6667, 0.6667, 0.4211], ["Ga", 0.8333, 1.0, 0.4211], ["Ga", 0.6667, 0.1667, 0.4211], ["Ga", 0.8333, 0.5, 0.4211], ["Ga", 0.0, 0.8333, 0.4211], ["Ga", 1.0, 0.3333, 0.4211], ["N", 0.0, 0.5, 0.4078], ["N", 0.1667, 0.8333, 0.4078], ["N", 0.0, 0.0, 0.4078], ["N", 0.1667, 0.3333, 0.4078], ["N", 0.3333, 0.6667, 0.4078], ["N", 0.3333, 0.1667, 0.4078], ["N", 0.5, 0.5, 0.4078], ["N", 0.6667, 0.8333, 0.4078], ["N", 0.5, 0.0, 0.4078], ["N", 0.6667, 0.3333, 0.4078], ["N", 0.8333, 0.6667, 0.4078], ["N", 0.8333, 0.1667, 0.4078], ["Ga", 0.0, 0.5, 0.3671], ["Ga", 0.1667, 0.8333, 0.3671], ["Ga", 0.0, 0.0, 0.3671], ["Ga", 0.1667, 0.3333, 0.3671], ["Ga", 0.3333, 0.6667, 0.3671], ["Ga", 0.3333, 0.1667, 0.3671], ["Ga", 0.5, 0.5, 0.3671], ["Ga", 0.6667, 0.8333, 0.3671], ["Ga", 0.5, 0.0, 0.3671], ["Ga", 0.6667, 0.3333, 0.3671], ["Ga", 0.8333, 0.6667, 0.3671], ["Ga", 0.8333, 0.1667, 0.3671], ["N", 0.1667, 0.6667, 0.3538], ["N", 0.3333, 1.0, 0.3538], ["N", 0.1667, 0.1667, 0.3538], ["N", 0.3333, 0.5, 0.3538], ["N", 0.5, 0.8333, 0.3538], ["N", 0.5, 0.3333, 0.3538], ["N", 0.6667, 0.6667, 0.3538], ["N", 0.8333, 1.0, 0.3538], ["N", 0.6667, 0.1667, 0.3538], ["N", 0.8333, 0.5, 0.3538], ["N", 0.0, 0.8333, 0.3538], ["N", 1.0, 0.3333, 0.3538], ["H", 0.3333, 1.0, 0.3326], ["H", 0.1667, 0.1667, 0.3326], ["H", 0.3333, 0.5, 0.3326], ["H", 0.5, 0.8333, 0.3326], ["H", 0.6667, 0.6667, 0.3326], ["H", 0.6667, 0.1667, 0.3326], ["H", 0.8333, 0.5, 0.3326], ["H", 0.0, 0.8333, 0.3326], ["H", 1.0, 0.3333, 0.3326], ["Ga", 0.0031, 0.4998, 0.0031], ["Ga", 0.1663, 0.8332, 0.0005], ["Ga", 0.0081, 0.0049, 0.998], ["Ga", 0.1704, 0.3347, 0.9993], ["Ga", 0.3373, 0.6699, 0.999], ["Ga", 0.3378, 0.1641, 0.999], ["Ga", 0.5009, 0.4983, 0.9982], ["Ga", 0.6716, 0.8308, 0.0003], ["Ga", 0.5038, 0.9976, 0.0004], ["Ga", 0.6637, 0.3294, 0.0017], ["Ga", 0.834, 0.6644, 0.0007], ["Ga", 0.8416, 0.1725, 0.9997], ["N", 0.1709, 0.6686, 0.0133], ["N", 0.3365, 0.9952, 0.0137], ["N", 0.1725, 0.1697, 0.0131], ["N", 0.3352, 0.5028, 0.0121], ["N", 0.5045, 0.8315, 0.0132], ["N", 0.4997, 0.3323, 0.0134], ["N", 0.6692, 0.665, 0.0138], ["N", 0.8385, 0.002, 0.0116], ["N", 0.6697, 0.165, 0.0136], ["N", 0.8336, 0.4983, 0.0141], ["N", 0.9994, 0.8342, 0.0128], ["N", 0.0053, 0.3347, 0.0144], ["Ga", 0.1684, 0.6677, 0.0541], ["Ga", 0.3341, 0.9998, 0.0539], ["Ga", 0.1677, 0.1671, 0.0534], ["Ga", 0.3337, 0.5004, 0.0531], ["Ga", 0.5005, 0.8329, 0.0538], ["Ga", 0.4992, 0.3333, 0.0537], ["Ga", 0.6665, 0.666, 0.0539], ["Ga", 0.8345, 0.0003, 0.0531], ["Ga", 0.6672, 0.1662, 0.054], ["Ga", 0.833, 0.4999, 0.0545], ["Ga", 0.9997, 0.8339, 0.0536], ["Ga", 0.0009, 0.3329, 0.0544], ["N", 0.0, 0.5, 0.0673], ["N", 0.1667, 0.8333, 0.0673], ["N", 0.0, 0.0, 0.0673], ["N", 0.1667, 0.3333, 0.0673], ["N", 0.3333, 0.6667, 0.0673], ["N", 0.3333, 0.1667, 0.0673], ["N", 0.5, 0.5, 0.0673], ["N", 0.6667, 0.8333, 0.0673], ["N", 0.5, 0.0, 0.0673], ["N", 0.6667, 0.3333, 0.0673], ["N", 0.8333, 0.6667, 0.0673], ["N", 0.8333, 0.1667, 0.0673], ["Ga", 0.0, 0.5, 0.1079], ["Ga", 0.1667, 0.8333, 0.1079], ["Ga", 0.0, 0.0, 0.1079], ["Ga", 0.1667, 0.3333, 0.1079], ["Ga", 0.3333, 0.6667, 0.1079], ["Ga", 0.3333, 0.1667, 0.1079], ["Ga", 0.5, 0.5, 0.1079], ["Ga", 0.6667, 0.8333, 0.1079], ["Ga", 0.5, 0.0, 0.1079], ["Ga", 0.6667, 0.3333, 0.1079], ["Ga", 0.8333, 0.6667, 0.1079], ["Ga", 0.8333, 0.1667, 0.1079], ["N", 0.1667, 0.6667, 0.1212], ["N", 0.3333, 1.0, 0.1212], ["N", 0.1667, 0.1667, 0.1212], ["N", 0.3333, 0.5, 0.1212], ["N", 0.5, 0.8333, 0.1212], ["N", 0.5, 0.3333, 0.1212], ["N", 0.6667, 0.6667, 0.1212], ["N", 0.8333, 1.0, 0.1212], ["N", 0.6667, 0.1667, 0.1212], ["N", 0.8333, 0.5, 0.1212], ["N", 0.0, 0.8333, 0.1212], ["N", 1.0, 0.3333, 0.1212], ["Ga", 0.1667, 0.6667, 0.1619], ["Ga", 0.3333, 1.0, 0.1619], ["Ga", 0.1667, 0.1667, 0.1619], ["Ga", 0.3333, 0.5, 0.1619], ["Ga", 0.5, 0.8333, 0.1619], ["Ga", 0.5, 0.3333, 0.1619], ["Ga", 0.6667, 0.6667, 0.1619], ["Ga", 0.8333, 1.0, 0.1619], ["Ga", 0.6667, 0.1667, 0.1619], ["Ga", 0.8333, 0.5, 0.1619], ["Ga", 0.0, 0.8333, 0.1619], ["Ga", 1.0, 0.3333, 0.1619], ["N", 0.0, 0.5, 0.1752], ["N", 0.1667, 0.8333, 0.1752], ["N", 0.0, 0.0, 0.1752], ["N", 0.1667, 0.3333, 0.1752], ["N", 0.3333, 0.6667, 0.1752], ["N", 0.3333, 0.1667, 0.1752], ["N", 0.5, 0.5, 0.1752], ["N", 0.6667, 0.8333, 0.1752], ["N", 0.5, 0.0, 0.1752], ["N", 0.6667, 0.3333, 0.1752], ["N", 0.8333, 0.6667, 0.1752], ["N", 0.8333, 0.1667, 0.1752], ["Ga", 0.0, 0.5, 0.2158], ["Ga", 0.1667, 0.8333, 0.2158], ["Ga", 0.0, 0.0, 0.2158], ["Ga", 0.1667, 0.3333, 0.2158], ["Ga", 0.3333, 0.6667, 0.2158], ["Ga", 0.3333, 0.1667, 0.2158], ["Ga", 0.5, 0.5, 0.2158], ["Ga", 0.6667, 0.8333, 0.2158], ["Ga", 0.5, 0.0, 0.2158], ["Ga", 0.6667, 0.3333, 0.2158], ["Ga", 0.8333, 0.6667, 0.2158], ["Ga", 0.8333, 0.1667, 0.2158], ["N", 0.1667, 0.6667, 0.2291], ["N", 0.3333, 1.0, 0.2291], ["N", 0.1667, 0.1667, 0.2291], ["N", 0.3333, 0.5, 0.2291], ["N", 0.5, 0.8333, 0.2291], ["N", 0.5, 0.3333, 0.2291], ["N", 0.6667, 0.6667, 0.2291], ["N", 0.8333, 1.0, 0.2291], ["N", 0.6667, 0.1667, 0.2291], ["N", 0.8333, 0.5, 0.2291], ["N", 0.0, 0.8333, 0.2291], ["N", 1.0, 0.3333, 0.2291], ["H", 0.3333, 1.0, 0.2503], ["H", 0.1667, 0.1667, 0.2503], ["H", 0.3333, 0.5, 0.2503], ["H", 0.5, 0.8333, 0.2503], ["H", 0.6667, 0.6667, 0.2503], ["H", 0.6667, 0.1667, 0.2503], ["H", 0.8333, 0.5, 0.2503], ["H", 0.0, 0.8333, 0.2503], ["H", 1.0, 0.3333, 0.2503], ["Ga", 0.8853, 0.943, 0.8523], ["O", 0.5527, 0.8272, 0.907], ["O", 0.1441, 0.8285, 0.962], ["O", 0.3256, 0.6721, 0.6206], ["Ga", 0.8747, 0.6668, 0.8005], ["Ga", 0.3359, 0.5152, 0.6357], ["O", 0.5541, 0.9979, 0.9623], ["O", 0.3295, 0.0017, 0.7672], ["Al", 0.2267, 0.8967, 0.6924], ["O", 0.674, 0.1277, 0.9107], ["Al", 0.6595, 0.6697, 0.7541], ["O", 0.1355, 0.5835, 0.9165], ["Ga", 0.0241, 0.3899, 0.9403], ["O", 0.4992, 0.6606, 0.7656], ["O", 0.7369, 0.6157, 0.7768], ["O", 0.9505, 0.0761, 0.8202], ["O", 0.3787, 0.5578, 0.7097], ["O", 0.7578, 0.0576, 0.6643], ["O", 0.876, 0.1467, 0.7634], ["O", 0.6948, 0.8319, 0.8628], ["Al", 0.4826, 0.49, 0.6937], ["Ga", 0.3455, 0.9285, 0.8838], ["Al", 0.413, 0.1736, 0.7855], ["Ga", 0.5296, 0.8341, 0.9448], ["Ga", 0.2032, 0.4055, 0.6915], ["O", 0.8488, 0.5404, 0.6737], ["O", 0.5077, 0.5552, 0.6201], ["O", 0.1467, 0.4526, 0.8676], ["O", 0.6586, 0.2957, 0.7124], ["O", 0.936, 0.4354, 0.7666], ["O", 0.513, 0.5101, 0.9613], ["O", 0.8609, 0.2092, 0.9615], ["O", 0.925, 0.3042, 0.714], ["O", 0.0543, 0.2587, 0.6694], ["O", 0.3026, 0.0807, 0.624], ["Ga", 0.6895, 0.6881, 0.6405], ["O", 0.7297, 0.8554, 0.7518], ["O", 0.1972, 0.7679, 0.8681], ["Ga", 0.0408, 0.6232, 0.7482], ["O", 0.3488, 0.7178, 0.9598], ["Ga", 0.1405, 0.9461, 0.7753], ["O", 0.4939, 0.1744, 0.8156], ["O", 0.1207, 0.7977, 0.6208], ["O", 0.6666, 0.3205, 0.8631], ["O", 0.3789, 0.2702, 0.7576], ["O", 0.8407, 0.1525, 0.6188], ["Al", 0.5917, 0.6956, 0.8877], ["O", 0.7937, 0.6212, 0.6204], ["O", 0.1149, 0.9482, 0.6757], ["O", 0.7036, 0.317, 0.6201], ["O", 0.6416, 0.958, 0.7968], ["Ga", 0.2114, 0.7358, 0.9397], ["O", 0.2186, 0.0969, 0.7996], ["O", 0.6395, 0.6023, 0.675], ["O", 0.684, 0.3248, 0.9631], ["O", 0.3357, 0.0864, 0.8712], ["O", 0.6014, 0.2826, 0.7687], ["Ga", 0.508, 0.1586, 0.851], ["O", 0.1867, 0.7984, 0.7232], ["O", 0.0007, 0.5105, 0.6216], ["Ga", 0.1885, 0.6866, 0.6414], ["O", 0.449, 0.8402, 0.7451], ["Al", 0.1112, 0.5817, 0.8795], ["O", 0.8458, 0.8614, 0.6578], ["O", 0.856, 0.4178, 0.9205], ["O", 0.9121, 0.0488, 0.7075], ["Ga", 0.1138, 0.9547, 0.6368], ["O", 0.8484, 0.3166, 0.6619], ["Ga", 0.6712, 0.982, 0.8828], ["Al", 0.8362, 0.3965, 0.8427], ["Al", 0.2067, 0.2313, 0.7512], ["O", 0.8925, 0.555, 0.7237], ["Al", 0.3522, 0.9221, 0.7386], ["O", 0.1831, 0.1068, 0.9177], ["O", 0.137, 0.2933, 0.7768], ["O", 0.6954, 0.8402, 0.6192], ["Al", 0.211, 0.0018, 0.9441], ["Ga", 0.9388, 0.9165, 0.6905], ["O", 0.0029, 0.0154, 0.62], ["Ga", 0.3558, 0.633, 0.7415], ["Ga", 0.7706, 0.3551, 0.7862], ["O", 0.1471, 0.332, 0.961], ["O", 0.4462, 0.3148, 0.7016], ["O", 0.8906, 0.314, 0.8685], ["O", 0.957, 0.5696, 0.8627], ["Ga", 0.8989, 0.0125, 0.7452], ["O", 0.0409, 0.7513, 0.7764], ["O", 0.0346, 0.929, 0.8716], ["Ga", 0.0234, 0.7626, 0.8578], ["Ga", 0.6886, 0.1682, 0.9481], ["Al", 0.0136, 0.2597, 0.8782], ["O", 0.1628, 0.5355, 0.6643], ["O", 0.5428, 0.1498, 0.662], ["Ga", 0.0274, 0.3698, 0.6436], ["Al", 0.663, 0.6445, 0.9469], ["Al", 0.5054, 0.1974, 0.6938], ["O", 0.3839, 0.0323, 0.7084], ["O", 0.6164, 0.5428, 0.7263], ["Al", 0.1, 0.1813, 0.939], ["O", 0.2967, 0.8645, 0.6612], ["Al", 0.5818, 0.8513, 0.7689], ["Al", 0.7034, 0.1667, 0.6422], ["O", 0.0503, 0.0299, 0.9605], ["O", 0.996, 0.5111, 0.9645], ["Ga", 0.0245, 0.3406, 0.7515], ["O", 0.5379, 0.0214, 0.6196], ["O", 0.3463, 0.1305, 0.963], ["O", 0.1577, 0.3071, 0.7247], ["O", 0.6616, 0.8002, 0.9615], ["Ga", 0.8263, 0.4835, 0.638], ["O", 0.0309, 0.2629, 0.9155], ["O", 0.1691, 0.3773, 0.6187], ["O", 0.6857, 0.6625, 0.9119], ["O", 0.868, 0.076, 0.8754], ["O", 0.4476, 0.5538, 0.875], ["Ga", 0.5557, 0.3548, 0.7383], ["Al", 0.8295, 0.9923, 0.6374], ["O", 0.8238, 0.4923, 0.814], ["Ga", 0.145, 0.2119, 0.8108], ["O", 0.1685, 0.5555, 0.7453], ["Al", 0.184, 0.0936, 0.8815], ["Ga", 0.7882, 0.6189, 0.7017], ["O", 0.1555, 0.2258, 0.8692], ["Al", 0.8301, 0.4845, 0.9512], ["O", 0.2863, 0.9087, 0.92], ["O", 0.0809, 0.0389, 0.7502], ["O", 0.2954, 0.3651, 0.8238], ["Ga", 0.8145, 0.106, 0.8013], ["Ga", 0.7565, 0.2974, 0.8932], ["Ga", 0.8442, 0.4019, 0.7005], ["Al", 0.4108, 0.0209, 0.6412], ["O", 0.8813, 0.7892, 0.7171], ["O", 0.9286, 0.7909, 0.829], ["O", 0.5198, 0.0012, 0.8664], ["O", 0.8069, 0.6254, 0.9616], ["O", 0.8085, 0.2606, 0.8145], ["Al", 0.8933, 0.1753, 0.6882], ["O", 0.3476, 0.4296, 0.6667], ["Ga", 0.2971, 0.4268, 0.8581]]}, "structure_after_r2scan": {"lattice_angstrom": [[9.567, 5.524, 0.0], [-9.567, 5.524, 0.0], [0.0, 0.0, 48.131]], "sites_fractional": [["Ga", 0.9972, 0.499, 0.5825], ["Ga", 0.1595, 0.8274, 0.5827], ["Ga", 0.9963, 0.0025, 0.5817], ["Ga", 0.164, 0.3361, 0.5825], ["Ga", 0.3323, 0.6683, 0.5825], ["Ga", 0.3283, 0.1565, 0.5857], ["Ga", 0.5012, 0.5042, 0.5834], ["Ga", 0.6657, 0.8315, 0.5817], ["Ga", 0.5044, 0.0004, 0.5824], ["Ga", 0.6671, 0.3296, 0.583], ["Ga", 0.8285, 0.6633, 0.5831], ["Ga", 0.8312, 0.1651, 0.581], ["N", 0.1642, 0.6649, 0.5695], ["N", 0.331, 0.9944, 0.5703], ["N", 0.1694, 0.1689, 0.5708], ["N", 0.3334, 0.5015, 0.5694], ["N", 0.4993, 0.8323, 0.5694], ["N", 0.4956, 0.3292, 0.5726], ["N", 0.6663, 0.6657, 0.5687], ["N", 0.8314, 0.999, 0.5681], ["N", 0.6657, 0.166, 0.5681], ["N", 0.8314, 0.4993, 0.5693], ["N", 0.9957, 0.8328, 0.57], ["N", 0.9974, 0.3336, 0.569], ["Ga", 0.1664, 0.6664, 0.5289], ["Ga", 0.3333, 0.9995, 0.5294], ["Ga", 0.1679, 0.1675, 0.5295], ["Ga", 0.3337, 0.5005, 0.5291], ["Ga", 0.5, 0.8334, 0.5289], ["Ga", 0.499, 0.3325, 0.5302], ["Ga", 0.6669, 0.6666, 0.5287], ["Ga", 0.833, 0.9998, 0.5283], ["Ga", 0.6666, 0.1667, 0.5284], ["Ga", 0.8331, 0.5, 0.529], ["Ga", 0.999, 0.8329, 0.5292], ["Ga", 0.9997, 0.3336, 0.5287], ["N", 0.0, 0.5, 0.5157], ["N", 0.1667, 0.8333, 0.5157], ["N", 0.0, 0.0, 0.5157], ["N", 0.1667, 0.3333, 0.5157], ["N", 0.3333, 0.6667, 0.5157], ["N", 0.3333, 0.1667, 0.5157], ["N", 0.5, 0.5, 0.5157], ["N", 0.6667, 0.8333, 0.5157], ["N", 0.5, 0.0, 0.5157], ["N", 0.6667, 0.3333, 0.5157], ["N", 0.8333, 0.6667, 0.5157], ["N", 0.8333, 0.1667, 0.5157], ["Ga", 0.0, 0.5, 0.475], ["Ga", 0.1667, 0.8333, 0.475], ["Ga", 0.0, 0.0, 0.475], ["Ga", 0.1667, 0.3333, 0.475], ["Ga", 0.3333, 0.6667, 0.475], ["Ga", 0.3333, 0.1667, 0.475], ["Ga", 0.5, 0.5, 0.475], ["Ga", 0.6667, 0.8333, 0.475], ["Ga", 0.5, 0.0, 0.475], ["Ga", 0.6667, 0.3333, 0.475], ["Ga", 0.8333, 0.6667, 0.475], ["Ga", 0.8333, 0.1667, 0.475], ["N", 0.1667, 0.6667, 0.4617], ["N", 0.3333, 1.0, 0.4617], ["N", 0.1667, 0.1667, 0.4617], ["N", 0.3333, 0.5, 0.4617], ["N", 0.5, 0.8333, 0.4617], ["N", 0.5, 0.3333, 0.4617], ["N", 0.6667, 0.6667, 0.4617], ["N", 0.8333, 1.0, 0.4617], ["N", 0.6667, 0.1667, 0.4617], ["N", 0.8333, 0.5, 0.4617], ["N", 0.0, 0.8333, 0.4617], ["N", 1.0, 0.3333, 0.4617], ["Ga", 0.1667, 0.6667, 0.4211], ["Ga", 0.3333, 1.0, 0.4211], ["Ga", 0.1667, 0.1667, 0.4211], ["Ga", 0.3333, 0.5, 0.4211], ["Ga", 0.5, 0.8333, 0.4211], ["Ga", 0.5, 0.3333, 0.4211], ["Ga", 0.6667, 0.6667, 0.4211], ["Ga", 0.8333, 1.0, 0.4211], ["Ga", 0.6667, 0.1667, 0.4211], ["Ga", 0.8333, 0.5, 0.4211], ["Ga", 0.0, 0.8333, 0.4211], ["Ga", 1.0, 0.3333, 0.4211], ["N", 0.0, 0.5, 0.4078], ["N", 0.1667, 0.8333, 0.4078], ["N", 0.0, 0.0, 0.4078], ["N", 0.1667, 0.3333, 0.4078], ["N", 0.3333, 0.6667, 0.4078], ["N", 0.3333, 0.1667, 0.4078], ["N", 0.5, 0.5, 0.4078], ["N", 0.6667, 0.8333, 0.4078], ["N", 0.5, 0.0, 0.4078], ["N", 0.6667, 0.3333, 0.4078], ["N", 0.8333, 0.6667, 0.4078], ["N", 0.8333, 0.1667, 0.4078], ["Ga", 0.0, 0.5, 0.3671], ["Ga", 0.1667, 0.8333, 0.3671], ["Ga", 0.0, 0.0, 0.3671], ["Ga", 0.1667, 0.3333, 0.3671], ["Ga", 0.3333, 0.6667, 0.3671], ["Ga", 0.3333, 0.1667, 0.3671], ["Ga", 0.5, 0.5, 0.3671], ["Ga", 0.6667, 0.8333, 0.3671], ["Ga", 0.5, 0.0, 0.3671], ["Ga", 0.6667, 0.3333, 0.3671], ["Ga", 0.8333, 0.6667, 0.3671], ["Ga", 0.8333, 0.1667, 0.3671], ["N", 0.1667, 0.6667, 0.3538], ["N", 0.3333, 1.0, 0.3538], ["N", 0.1667, 0.1667, 0.3538], ["N", 0.3333, 0.5, 0.3538], ["N", 0.5, 0.8333, 0.3538], ["N", 0.5, 0.3333, 0.3538], ["N", 0.6667, 0.6667, 0.3538], ["N", 0.8333, 1.0, 0.3538], ["N", 0.6667, 0.1667, 0.3538], ["N", 0.8333, 0.5, 0.3538], ["N", 0.0, 0.8333, 0.3538], ["N", 1.0, 0.3333, 0.3538], ["H", 0.3333, 1.0, 0.3326], ["H", 0.1667, 0.1667, 0.3326], ["H", 0.3333, 0.5, 0.3326], ["H", 0.5, 0.8333, 0.3326], ["H", 0.6667, 0.6667, 0.3326], ["H", 0.6667, 0.1667, 0.3326], ["H", 0.8333, 0.5, 0.3326], ["H", 0.0, 0.8333, 0.3326], ["H", 1.0, 0.3333, 0.3326], ["Ga", 0.0015, 0.5005, 0.0032], ["Ga", 0.1652, 0.8349, 0.0006], ["Ga", 0.0065, 0.0064, 0.9982], ["Ga", 0.1688, 0.3359, 0.9992], ["Ga", 0.3354, 0.6714, 0.9991], ["Ga", 0.3364, 0.1655, 0.999], ["Ga", 0.4996, 0.4992, 0.9985], ["Ga", 0.6698, 0.8317, 0.0005], ["Ga", 0.5027, 0.9988, 0.0007], ["Ga", 0.6627, 0.3303, 0.002], ["Ga", 0.8325, 0.6658, 0.0007], ["Ga", 0.8398, 0.1732, 0.9998], ["N", 0.1693, 0.6697, 0.0133], ["N", 0.3356, 0.9966, 0.0137], ["N", 0.1713, 0.1711, 0.0131], ["N", 0.3339, 0.5041, 0.0121], ["N", 0.503, 0.8324, 0.0134], ["N", 0.4988, 0.3333, 0.0135], ["N", 0.6683, 0.6663, 0.0139], ["N", 0.8369, 0.0028, 0.0118], ["N", 0.6687, 0.166, 0.0138], ["N", 0.8326, 0.4998, 0.0141], ["N", 0.9981, 0.8355, 0.0128], ["N", 0.004, 0.3357, 0.0144], ["Ga", 0.1681, 0.6679, 0.054], ["Ga", 0.3339, 1.0, 0.0539], ["Ga", 0.1676, 0.1676, 0.0534], ["Ga", 0.3333, 0.5005, 0.0531], ["Ga", 0.5002, 0.833, 0.0539], ["Ga", 0.499, 0.3333, 0.0537], ["Ga", 0.6665, 0.6662, 0.0539], ["Ga", 0.8343, 0.0004, 0.0531], ["Ga", 0.667, 0.1663, 0.0541], ["Ga", 0.8328, 0.5002, 0.0545], ["Ga", 0.9994, 0.834, 0.0536], ["Ga", 0.0009, 0.333, 0.0543], ["N", 0.0, 0.5, 0.0673], ["N", 0.1667, 0.8333, 0.0673], ["N", 0.0, 0.0, 0.0673], ["N", 0.1667, 0.3333, 0.0673], ["N", 0.3333, 0.6667, 0.0673], ["N", 0.3333, 0.1667, 0.0673], ["N", 0.5, 0.5, 0.0673], ["N", 0.6667, 0.8333, 0.0673], ["N", 0.5, 0.0, 0.0673], ["N", 0.6667, 0.3333, 0.0673], ["N", 0.8333, 0.6667, 0.0673], ["N", 0.8333, 0.1667, 0.0673], ["Ga", 0.0, 0.5, 0.1079], ["Ga", 0.1667, 0.8333, 0.1079], ["Ga", 0.0, 0.0, 0.1079], ["Ga", 0.1667, 0.3333, 0.1079], ["Ga", 0.3333, 0.6667, 0.1079], ["Ga", 0.3333, 0.1667, 0.1079], ["Ga", 0.5, 0.5, 0.1079], ["Ga", 0.6667, 0.8333, 0.1079], ["Ga", 0.5, 0.0, 0.1079], ["Ga", 0.6667, 0.3333, 0.1079], ["Ga", 0.8333, 0.6667, 0.1079], ["Ga", 0.8333, 0.1667, 0.1079], ["N", 0.1667, 0.6667, 0.1212], ["N", 0.3333, 1.0, 0.1212], ["N", 0.1667, 0.1667, 0.1212], ["N", 0.3333, 0.5, 0.1212], ["N", 0.5, 0.8333, 0.1212], ["N", 0.5, 0.3333, 0.1212], ["N", 0.6667, 0.6667, 0.1212], ["N", 0.8333, 1.0, 0.1212], ["N", 0.6667, 0.1667, 0.1212], ["N", 0.8333, 0.5, 0.1212], ["N", 0.0, 0.8333, 0.1212], ["N", 1.0, 0.3333, 0.1212], ["Ga", 0.1667, 0.6667, 0.1619], ["Ga", 0.3333, 1.0, 0.1619], ["Ga", 0.1667, 0.1667, 0.1619], ["Ga", 0.3333, 0.5, 0.1619], ["Ga", 0.5, 0.8333, 0.1619], ["Ga", 0.5, 0.3333, 0.1619], ["Ga", 0.6667, 0.6667, 0.1619], ["Ga", 0.8333, 1.0, 0.1619], ["Ga", 0.6667, 0.1667, 0.1619], ["Ga", 0.8333, 0.5, 0.1619], ["Ga", 0.0, 0.8333, 0.1619], ["Ga", 1.0, 0.3333, 0.1619], ["N", 0.0, 0.5, 0.1752], ["N", 0.1667, 0.8333, 0.1752], ["N", 0.0, 0.0, 0.1752], ["N", 0.1667, 0.3333, 0.1752], ["N", 0.3333, 0.6667, 0.1752], ["N", 0.3333, 0.1667, 0.1752], ["N", 0.5, 0.5, 0.1752], ["N", 0.6667, 0.8333, 0.1752], ["N", 0.5, 0.0, 0.1752], ["N", 0.6667, 0.3333, 0.1752], ["N", 0.8333, 0.6667, 0.1752], ["N", 0.8333, 0.1667, 0.1752], ["Ga", 0.0, 0.5, 0.2158], ["Ga", 0.1667, 0.8333, 0.2158], ["Ga", 0.0, 0.0, 0.2158], ["Ga", 0.1667, 0.3333, 0.2158], ["Ga", 0.3333, 0.6667, 0.2158], ["Ga", 0.3333, 0.1667, 0.2158], ["Ga", 0.5, 0.5, 0.2158], ["Ga", 0.6667, 0.8333, 0.2158], ["Ga", 0.5, 0.0, 0.2158], ["Ga", 0.6667, 0.3333, 0.2158], ["Ga", 0.8333, 0.6667, 0.2158], ["Ga", 0.8333, 0.1667, 0.2158], ["N", 0.1667, 0.6667, 0.2291], ["N", 0.3333, 1.0, 0.2291], ["N", 0.1667, 0.1667, 0.2291], ["N", 0.3333, 0.5, 0.2291], ["N", 0.5, 0.8333, 0.2291], ["N", 0.5, 0.3333, 0.2291], ["N", 0.6667, 0.6667, 0.2291], ["N", 0.8333, 1.0, 0.2291], ["N", 0.6667, 0.1667, 0.2291], ["N", 0.8333, 0.5, 0.2291], ["N", 0.0, 0.8333, 0.2291], ["N", 1.0, 0.3333, 0.2291], ["H", 0.3333, 1.0, 0.2503], ["H", 0.1667, 0.1667, 0.2503], ["H", 0.3333, 0.5, 0.2503], ["H", 0.5, 0.8333, 0.2503], ["H", 0.6667, 0.6667, 0.2503], ["H", 0.6667, 0.1667, 0.2503], ["H", 0.8333, 0.5, 0.2503], ["H", 0.0, 0.8333, 0.2503], ["H", 1.0, 0.3333, 0.2503], ["Ga", 0.8753, 0.9468, 0.8524], ["O", 0.5444, 0.8303, 0.9073], ["O", 0.141, 0.8326, 0.9623], ["O", 0.3218, 0.6732, 0.6215], ["Ga", 0.8617, 0.6723, 0.8012], ["Ga", 0.3348, 0.5158, 0.6354], ["O", 0.5522, 0.9996, 0.9628], ["O", 0.3156, 0.0095, 0.768], ["Al", 0.2195, 0.9035, 0.693], ["O", 0.6683, 0.13, 0.9109], ["Al", 0.6422, 0.6739, 0.7553], ["O", 0.1294, 0.5878, 0.9169], ["Ga", 0.0237, 0.3969, 0.9397], ["O", 0.4833, 0.6654, 0.7671], ["O", 0.7233, 0.624, 0.7779], ["O", 0.9382, 0.0831, 0.8209], ["O", 0.3685, 0.5671, 0.7108], ["O", 0.7494, 0.0619, 0.6646], ["O", 0.8599, 0.1508, 0.7635], ["O", 0.685, 0.8352, 0.8632], ["Al", 0.4736, 0.5001, 0.6948], ["Ga", 0.3362, 0.9318, 0.8836], ["Al", 0.3975, 0.1811, 0.7863], ["Ga", 0.5255, 0.8362, 0.945], ["Ga", 0.1944, 0.417, 0.6926], ["O", 0.8292, 0.5388, 0.6744], ["O", 0.5047, 0.5524, 0.6204], ["O", 0.1368, 0.4568, 0.8683], ["O", 0.6463, 0.3007, 0.7139], ["O", 0.9196, 0.4404, 0.767], ["O", 0.511, 0.5108, 0.9617], ["O", 0.8571, 0.2085, 0.9618], ["O", 0.9106, 0.3092, 0.7145], ["O", 0.0476, 0.2679, 0.6703], ["O", 0.2977, 0.085, 0.6242], ["Ga", 0.6861, 0.6916, 0.6412], ["O", 0.7134, 0.8593, 0.752], ["O", 0.1851, 0.7712, 0.8688], ["Ga", 0.0273, 0.6296, 0.7491], ["O", 0.3443, 0.7211, 0.9602], ["Ga", 0.1264, 0.9533, 0.7758], ["O", 0.4797, 0.1843, 0.8164], ["O", 0.1208, 0.8019, 0.6213], ["O", 0.6567, 0.3246, 0.8639], ["O", 0.363, 0.2776, 0.7583], ["O", 0.8302, 0.1496, 0.6188], ["Al", 0.5826, 0.6995, 0.888], ["O", 0.7918, 0.6256, 0.6211], ["O", 0.1082, 0.9535, 0.6757], ["O", 0.6965, 0.3186, 0.6203], ["O", 0.6298, 0.9604, 0.7982], ["Ga", 0.2086, 0.7418, 0.9397], ["O", 0.2038, 0.1029, 0.8005], ["O", 0.6298, 0.6124, 0.676], ["O", 0.6819, 0.3257, 0.9635], ["O", 0.326, 0.0893, 0.8715], ["O", 0.5858, 0.2908, 0.7696], ["Ga", 0.4987, 0.1634, 0.8513], ["O", 0.1763, 0.8067, 0.724], ["O", 0.9934, 0.5119, 0.6217], ["Ga", 0.1894, 0.6946, 0.6426], ["O", 0.435, 0.8471, 0.7465], ["Al", 0.1001, 0.5853, 0.8798], ["O", 0.8384, 0.8669, 0.6585], ["O", 0.8513, 0.4199, 0.9205], ["O", 0.9031, 0.0568, 0.7077], ["Ga", 0.1088, 0.9579, 0.637], ["O", 0.8406, 0.3204, 0.6619], ["Ga", 0.6623, 0.9851, 0.8828], ["Al", 0.8245, 0.401, 0.8431], ["Al", 0.1909, 0.2385, 0.7518], ["O", 0.8811, 0.5633, 0.7242], ["Al", 0.3405, 0.9309, 0.7396], ["O", 0.1768, 0.1113, 0.9178], ["O", 0.1202, 0.2994, 0.7773], ["O", 0.6879, 0.8403, 0.6195], ["Al", 0.2056, 0.0063, 0.9439], ["Ga", 0.9332, 0.926, 0.6909], ["O", 0.9961, 0.0154, 0.6202], ["Ga", 0.3418, 0.6404, 0.7426], ["Ga", 0.7551, 0.3603, 0.7869], ["O", 0.144, 0.3353, 0.961], ["O", 0.4366, 0.3232, 0.7019], ["O", 0.8809, 0.317, 0.8683], ["O", 0.9451, 0.5733, 0.8635], ["Ga", 0.8829, 0.0163, 0.7453], ["O", 0.028, 0.758, 0.7772], ["O", 0.0244, 0.9328, 0.8725], ["Ga", 0.0117, 0.7664, 0.8584], ["Ga", 0.6862, 0.1694, 0.9482], ["Al", 0.0039, 0.2626, 0.8782], ["O", 0.1479, 0.5438, 0.6662], ["O", 0.5364, 0.1561, 0.6627], ["Ga", 0.0231, 0.3792, 0.6445], ["Al", 0.6583, 0.6459, 0.9468], ["Al", 0.4965, 0.2056, 0.6943], ["O", 0.3745, 0.0407, 0.7091], ["O", 0.604, 0.5502, 0.7272], ["Al", 0.0928, 0.1842, 0.9389], ["O", 0.2932, 0.8713, 0.6624], ["Al", 0.5678, 0.8567, 0.7699], ["Al", 0.6967, 0.1704, 0.6423], ["O", 0.0466, 0.034, 0.9607], ["O", 0.9909, 0.5112, 0.9648], ["Ga", 0.0086, 0.3457, 0.7521], ["O", 0.5311, 0.0246, 0.6203], ["O", 0.3415, 0.1328, 0.963], ["O", 0.1458, 0.3169, 0.7253], ["O", 0.6559, 0.8002, 0.9619], ["Ga", 0.8196, 0.484, 0.6386], ["O", 0.0236, 0.2655, 0.9155], ["O", 0.1644, 0.3814, 0.6193], ["O", 0.678, 0.6671, 0.912], ["O", 0.8588, 0.0788, 0.8761], ["O", 0.4361, 0.5572, 0.876], ["Ga", 0.5396, 0.3602, 0.739], ["Al", 0.8191, 0.9941, 0.6378], ["O", 0.812, 0.4983, 0.8147], ["Ga", 0.1316, 0.2192, 0.8113], ["O", 0.1548, 0.5627, 0.7465], ["Al", 0.1751, 0.0976, 0.8814], ["Ga", 0.7778, 0.6272, 0.7026], ["O", 0.1463, 0.2296, 0.8691], ["Al", 0.8261, 0.4856, 0.9512], ["O", 0.2807, 0.9132, 0.9201], ["O", 0.0661, 0.0463, 0.751], ["O", 0.2822, 0.3741, 0.8237], ["Ga", 0.8018, 0.1111, 0.8016], ["Ga", 0.748, 0.2995, 0.8934], ["Ga", 0.8304, 0.408, 0.7018], ["Al", 0.4059, 0.0268, 0.6419], ["O", 0.8746, 0.7985, 0.7174], ["O", 0.9149, 0.7954, 0.8301], ["O", 0.5114, 0.0059, 0.8666], ["O", 0.8029, 0.6267, 0.9615], ["O", 0.7928, 0.2643, 0.8149], ["Al", 0.8845, 0.1837, 0.6883], ["O", 0.3391, 0.4396, 0.6678], ["Ga", 0.2871, 0.4322, 0.8582]]}, "definitions": "The barrier for holes is the channel's valence edge less the insulator's, and that for electrons is the insulator's conduction edge less the channel's. By our own rule, the glass's valence edge passes over one filled level for every 20 anions, which in oxides usually puts it 0.2 to 0.7 eV under the highest, and with nitrogen can put it further. Its conduction edge passes over up to as many empty levels that are spread over fewer than ten atoms.", "run_times": ["r²SCAN and HSE06 on the channel's crystal (4 atoms): 11 s on 16 vCPUs (Intel Xeon).", "melt, quench and vibrations of the glass with PET-MAD, 6 runs (125 atoms): 1,431 to 3,516 s each on 4 vCPUs (AMD EPYC, Intel Xeon).", "r²SCAN relaxation of the glass in the DFT code, 6 runs (125 atoms): 185 to 654 s each on 16 vCPUs (AMD EPYC, Intel Xeon).", "levels of the glass in the DFT code, once with HSE06 and twice with dielectric-dependent PBE0, 6 runs (125 atoms): 289 to 630 s each on 16 vCPUs (AMD EPYC, Intel Xeon).", "melt and quench of the insulator on the channel with PET-MAD, 10 runs (307 atoms): 743 to 2,523 s each on 16 vCPUs (AMD EPYC, Intel Xeon).", "r²SCAN relaxation of the stack in the DFT code, 10 runs (397 atoms): 287 to 835 s each on 16 vCPUs (AMD EPYC, Intel Xeon)."]}